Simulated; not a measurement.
{"formula": "Mg6ZnFeO8", "space_group": "Cmmm", "property": "band gap", "method": {"name": "HSE06, without phonons or spin–orbit coupling", "program": "dft", "known_error": "In our tests on 44 magnetic insulators of 3d metals, HSE06 missed the measured gap, mostly an edge of absorption, by 0.7 eV on average, and was usually too wide."}, "notes": ["Excitations within a partly filled d shell can absorb light far below this gap.", "The remaining notes are on the crystal's structure and ground state.", "r²SCAN+U can choose the wrong magnetic order, or give one to a crystal that really has none.", "With a U, an order of the d orbitals can distort a crystal far more than it really does."], "caution": "The crystal's structure or ground state is in some doubt; see the notes after the results.", "structure": {"cell": {"a": 5.967, "b": 5.992, "c": 8.492}, "sites": [["Mg", "2a", 0, 0, 0], ["Mg", "2d", 0, 0, 0.5], ["Mg", "8m", 0.25, 0.25, 0.2483], ["Zn", "2b", 0.5, 0, 0], ["Fe", "2c", 0.5, 0, 0.5], ["O", "4e", 0.25, 0.25, 0], ["O", "4f", 0.25, 0.25, 0.5], ["O", "4k", 0, 0, 0.2505], ["O", "4l", 0, 0.5, 0.2463]], "relaxed_in": "r²SCAN+U (U = 2.5 eV on Fe)", "starting_structure": "a calculated one from the Materials Project"}, "values": {"band_gap_eV": 2.97, "gap_type": null, "least_direct_gap_eV": null, "sizes_of_the_largest_moments_within_atomic_spheres_μB": {"Fe": 3.43}}, "ground_state": {"method": "r²SCAN+U", "program": "dft", "energy_above_hull_meV_per_atom": 20, "band_gap_eV": 2.53, "magnetic_order": "antiferromagnetic"}, "notes_on_the_results": {"notes": ["Whether the gap is direct is left open, since the calculated cell, of 32 atoms, is nearly 16 copies of a smaller one, whose bands it folds together.", "The remaining notes are on the crystal's structure and ground state.", "The crystal's structure is within 0.1 Å of space group P4/mmm.", "The crystal's relaxation began in space group P4/mmm with 16 atoms in the primitive cell, and didn't keep that symmetry.", "The lowest calculated mixture of competing phases rests on the fitted energy of Fe, with which that metal's compounds are usually off by 0.1 eV for each of its atoms, and seldom by over 0.3. Alloys and other metal-rich compounds of Fe are left out in r²SCAN+U, and one of them might lower the mixture."]}, "run_times": {"this_property": ["HSE06 single point with band energies, 2 runs (32 atoms, 24 k-points, bands at 5 k-points, spin-polarised): 36 to 38 s each on 16 vCPUs (AMD EPYC).", "PBEsol+U single point, 2 runs (32 atoms, 8 k-points, spin-polarised): 10 s each on 4 vCPUs (AMD EPYC).", "PBEsol+U search for the lowest filling of the orbitals (32 atoms, 8 k-points, spin-polarised, light settings): 2.6 min on 4 vCPUs (AMD EPYC).", "Together these used 31 vCPU-minutes."]}}